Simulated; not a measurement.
{"formula": "AgBiMo2O8", "space_group": "I-4m2", "property": "infrared spectrum", "method": {"name": "r²SCAN, from the harmonic vibrations at Γ and the Born charges", "program": "dft", "known_error": "In our tests of r²SCAN on 200 measured infrared and Raman lines of 41 crystals, half of the frequencies were within 1.6% and nine in ten within 7%, soft ones worst, but no intensity was compared with a measurement."}, "notes": ["By symmetry, the optical modes are 4A1 + 2B1, seen in Raman spectra alone; 7B2 + 9E, seen in both Raman and infrared spectra; and 2A2, seen in neither.", "Only a few kinds of bond are examined in naming a mode's motion, so it may also stretch others.", "The lines are at their harmonic, transverse frequencies, and a negative one is imaginary. Stability away from Γ wasn't calculated. Intensities are areas, averaged over directions and for a mole of the formula as it's written. A relative one has the largest as 100, and is null where symmetry forbids the line. Brackets give the direction of the field that is absorbed. Only the main shares of the kinetic energy are given.", "The values leave out spin–orbit coupling.", "The remaining notes are on the crystal's structure and ground state.", "r²SCAN puts Cu's and Ag's filled d levels too high, so such a compound's gap is typically 0.8 to 1.5 eV too narrow, and can close.", "With spin–orbit coupling a gap in r²SCAN is usually too narrow, so it needn't be nearer the real one than the gap without."], "caution": "Some of these results are doubtful; see the notes after them.", "structure": {"cell": {"a": 7.449, "c": 6.644}, "sites": [["Ag", "2a", 0, 0, 0], ["Bi", "2c", 0, 0.5, 0.25], ["Mo", "2b", 0, 0, 0.5], ["Mo", "2d", 0, 0.5, 0.75], ["O", "8i", 0.1946, 0, 0.6519], ["O", "8i", 0.3165, 0, 0.0795]], "relaxed_in": "r²SCAN", "starting_structure": "a calculated one from the Alexandria database"}, "values": {"infrared_active_lines": 16, "strongest_line_cm-1": 776, "its_intensity_km_per_mol": 5432, "total_intensity_km_per_mol": 11458, "highest_polar_longitudinal_frequency_cm-1": 911, "lines": [{"frequency_cm-1": -19, "symmetry": "E (⊥ c)", "relative_intensity": 7, "raman_active": true, "kinetic_energy": "Bi 46%, O 38%", "motion": "stretches Bi–O"}, {"frequency_cm-1": 40, "symmetry": "A2", "relative_intensity": null, "raman_active": false, "kinetic_energy": "O 100%", "motion": "turns MoO₄ groups"}, {"frequency_cm-1": 54, "symmetry": "B2 (∥ c)", "relative_intensity": 9, "raman_active": true, "kinetic_energy": "Bi 63%, Ag 18%"}, {"frequency_cm-1": 73, "symmetry": "E (⊥ c)", "relative_intensity": 0, "raman_active": true, "kinetic_energy": "O 51%, Mo 23%, Ag 22%"}, {"frequency_cm-1": 87, "symmetry": "B2 (∥ c)", "relative_intensity": 7, "raman_active": true, "kinetic_energy": "Ag 54%, O 24%, Mo 21%"}, {"frequency_cm-1": 101, "symmetry": "E (⊥ c)", "relative_intensity": 9, "raman_active": true, "kinetic_energy": "O 39%, Ag 39%, Mo 17%", "motion": "stretches Ag–O"}, {"frequency_cm-1": 122, "symmetry": "E (⊥ c)", "relative_intensity": 1, "raman_active": true, "kinetic_energy": "O 60%, Mo 34%"}, {"frequency_cm-1": 131, "symmetry": "B2 (∥ c)", "relative_intensity": 0, "raman_active": true, "kinetic_energy": "Mo 59%, O 30%", "motion": "shifts MoO₄ groups"}, {"frequency_cm-1": 140, "symmetry": "A2", "relative_intensity": null, "raman_active": false, "kinetic_energy": "O 100%", "motion": "turns MoO₄ groups"}, {"frequency_cm-1": 162, "symmetry": "E (⊥ c)", "relative_intensity": 0, "raman_active": true, "kinetic_energy": "O 65%, Mo 17%"}, {"frequency_cm-1": 264, "symmetry": "B1", "relative_intensity": null, "raman_active": true, "kinetic_energy": "O 100%", "motion": "bends MoO₄ groups"}, {"frequency_cm-1": 269, "symmetry": "E (⊥ c)", "relative_intensity": 1, "raman_active": true, "kinetic_energy": "O 83%, Mo 17%", "motion": "bends MoO₄ groups"}, {"frequency_cm-1": 301, "symmetry": "B2 (∥ c)", "relative_intensity": 1, "raman_active": true, "kinetic_energy": "O 79%, Mo 20%", "motion": "bends MoO₄ groups"}, {"frequency_cm-1": 302, "symmetry": "A1", "relative_intensity": null, "raman_active": true, "kinetic_energy": "O 100%", "motion": "bends MoO₄ groups"}, {"frequency_cm-1": 322, "symmetry": "B1", "relative_intensity": null, "raman_active": true, "kinetic_energy": "O 100%", "motion": "bends MoO₄ groups"}, {"frequency_cm-1": 328, "symmetry": "E (⊥ c)", "relative_intensity": 0, "raman_active": true, "kinetic_energy": "O 89%", "motion": "bends MoO₄ groups"}, {"frequency_cm-1": 365, "symmetry": "A1", "relative_intensity": null, "raman_active": true, "kinetic_energy": "O 100%", "motion": "bends MoO₄ groups"}, {"frequency_cm-1": 366, "symmetry": "B2 (∥ c)", "relative_intensity": 2, "raman_active": true, "kinetic_energy": "O 78%, Mo 20%", "motion": "bends MoO₄ groups"}, {"frequency_cm-1": 776, "symmetry": "E (⊥ c)", "relative_intensity": 100, "raman_active": true, "kinetic_energy": "O 76%, Mo 24%", "motion": "stretches Mo–O antisymmetrically"}, {"frequency_cm-1": 785, "symmetry": "B2 (∥ c)", "relative_intensity": 38, "raman_active": true, "kinetic_energy": "O 75%, Mo 24%", "motion": "stretches Mo–O antisymmetrically"}, {"frequency_cm-1": 806, "symmetry": "B2 (∥ c)", "relative_intensity": 26, "raman_active": true, "kinetic_energy": "O 79%, Mo 21%", "motion": "stretches Mo–O antisymmetrically"}, {"frequency_cm-1": 812, "symmetry": "E (⊥ c)", "relative_intensity": 10, "raman_active": true, "kinetic_energy": "O 81%, Mo 19%", "motion": "stretches Mo–O antisymmetrically"}, {"frequency_cm-1": 884, "symmetry": "A1", "relative_intensity": null, "raman_active": true, "kinetic_energy": "O 100%", "motion": "stretches Mo–O symmetrically"}, {"frequency_cm-1": 940, "symmetry": "A1", "relative_intensity": null, "raman_active": true, "kinetic_energy": "O 100%", "motion": "stretches Mo–O symmetrically"}]}, "ground_state": {"method": "r²SCAN", "program": "dft", "energy_above_hull_meV_per_atom": 61, "magnetic_order": "none"}, "notes_on_the_results": {"notes": ["The Born charges, as means over directions and each element's atoms, are 1.40 for Ag, 5.94 for Bi, 4.23 for Mo and −1.97 for O. A line's dipole needn't follow from the mean Born charges, since their principal values run from 2.92 to 5.48 for Mo and from −4.98 to −0.54 for O.", "The lowest vibration at Γ, at 19i cm⁻¹, is too near zero to tell whether the crystal would distort.", "The remaining notes are on the crystal's structure and ground state.", "The crystal lies 61 meV per atom above another structure of this formula, one from OQMD in space group I-4."]}, "run_times": {"this_property": ["r²SCAN DFPT Γ-point phonons, permittivity and Born charges with their ground state (12 atoms, 5×5×5 k-mesh, further k-points of its own for the field's response): 58 s on 16 vCPUs (Intel Xeon)."]}}